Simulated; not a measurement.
{"formula": "ScCrRh2", "space_group": "P4/mmm", "property": "magnetocrystalline anisotropy and orbital moments", "method": {"name": "r²SCAN with spin–orbit coupling, in the projected form, by second variation, summed by tetrahedra", "program": "dft", "known_error": "On 20 ferromagnetic metals in our tests, given their measured structures and orders, it had the measured easy direction for 16 and the anisotropy constant within a factor of two for 10, but another order can reverse its sign. r²SCAN has no unique form for spins that can tilt. On 60 random magnets with small cells, in the DFT code but with smearing, older PAW data and coarser k-meshes, the spin–orbit part in its multicollinear form, which we trust less, differed from the projected form's by a median of 21%, and had the other sign for 6. In the projected form, second variation came within 10% of self-consistent runs for 56 of the 58 of those that had both."}, "notes": ["The anisotropy is for 0 K, and includes the dipolar energy. We haven't tested the orbital moments against measurements.", "The remaining notes are on the crystal's structure and ground state.", "r²SCAN puts the magnetic metals Cr, Fe and Co too low in energy beside many of their compounds, so one that has been made can seem unstable, most of all where that element is among its competing phases.", "r²SCAN can give a metal moments that are too large, or that the real one lacks, and can choose the wrong order."], "structure": {"cell": {"a": 4.358, "c": 3.197}, "sites": [["Sc", "1a", 0, 0, 0], ["Cr", "1c", 0.5, 0.5, 0], ["Rh", "2e", 0, 0.5, 0.5]], "relaxed_in": "r²SCAN", "starting_structure": "a calculated one from the Alexandria database"}, "values": {"anisotropy_constant_MJ_per_m3": -0.86, "anisotropy_energy_meV_per_magnetic_atom": -0.33, "easy_plane_at_right_angles_to": "c", "direction_is_clear_of_the_k_point_error": true, "orbital_moments_μB": {"spins along c": {"Cr": 0.009}, "spins along a": {"Cr": 0.012}}}, "ground_state": {"method": "r²SCAN", "program": "dft", "energy_above_hull_meV_per_atom": 25, "magnetic_order": "antiferromagnetic"}, "notes_on_the_results": {"notes": ["In the calculated order, spins are opposed in all of the Cr–Cr pairs at 3.20 Å and in all at 4.36 Å. The real crystal's pattern can be another.", "Spin–orbit coupling is added to the collinear state by second variation. In r²SCAN the spin moments within atomic spheres are Cr ±3.28 μB.", "The spins lie in the plane at right angles to c. Along c they cost 0.325 meV per magnetic atom more, so K = −0.86 MJ/m³, to within about 0.03 from the k-points and how they are summed.", "In meV per magnetic atom, the energy along a less that along c is made of −0.275 from spin–orbit coupling in second variation with smearing, −0.010 from removing the smearing and −0.040 from the dipolar fields between the atoms (without a sample's shape). Half the change in each element's spin–orbit energy is Sc +0.001, Cr −0.012, Rh −0.267. That splits what two elements cause together equally between them, and would add up to the first part if second order were exact.", "Orbital moments are means over a site's atoms, projected on orthogonalised (Löwdin) atomic orbitals, in second variation, and positive where parallel to the atom's spin.", "The dipolar part is summed over the spin density of the run without spin–orbit coupling. It leaves out each atom's field on itself, taking an atom to be all the points that lie nearest to it. With touching spheres as the atoms, it would be −0.041 meV per magnetic atom, in place of −0.040.", "In its projected form, r²SCAN sees the spin density only along the direction that is being tested, so a tilt of the spins away from that direction has no exchange field.", "The finest k-mesh has 2,744 points. The directions' energies are summed on it by tetrahedra, which have no smearing but converge more slowly with the k-mesh. The density, the spin and orbital moments and the elements' shares have a Gaussian smearing of 0.1 eV. The PAW data and the cutoff, of 528 eV, are the defaults of the DFT code."]}, "run_times": {"this_property": ["r²SCAN single point (8 atoms, 7×7×7 k-mesh, spin-polarised): 39 s on 4 vCPUs (Intel Xeon).", "NumPy and SciPy, dipolar sum over the spin density: 8 s on 4 vCPUs (Intel Xeon).", "r²SCAN single point with force-theorem magnetic anisotropy, continued from the converged state (8 atoms, 7×7×7 k-mesh, 14×14×14 k-mesh for the non-self-consistent bands, spin-polarised): 5.8 min on 4 vCPUs (Intel Xeon).", "Together these used 26 vCPU-minutes."]}}